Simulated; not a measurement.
{"formula": "CaReO4Cl", "space_group": "C2/m", "property": "refractive index and optical absorption", "method": {"name": "r²SCAN by independent particles, moved to HSE06's gap, without excitons, local fields, phonons or spin–orbit coupling", "program": "dft", "known_error": "In our tests on 54 crystals with direct gaps over 1.2 eV, it missed the refractive index measured below the gap by 3% on average, while Abbe numbers were about a quarter too high, and absorption near the edge was often only half the measured."}, "notes": ["If p, d or f levels of Re form a band edge, spin–orbit coupling mixes them, which can brighten a weak or forbidden transition, though not one that parity forbids, and can shrink the spread between polarisations.", "The onsets share the error of HSE06's gap. In our tests on 35 oxides of early transition metals to which it gave over 4 eV, HSE06's gap was always wider than the measured one, mostly an edge of absorption, by 1.0 eV on average.", "Coordinates of k are in the reciprocal axes of the conventional cell.", "The remaining notes are on the crystal's structure and ground state.", "The gap in r²SCAN is typically 20 to 30% too narrow, by our tests."], "structure": {"cell": {"a": 10.475, "b": 7.403, "c": 8.331, "beta": 115.51}, "sites": [["Ca", "4i", 0.1986, 0, 0.1752], ["Re", "4i", 0.388, 0, 0.7177], ["O", "4i", 0.3252, 0, 0.489], ["O", "4i", 0.4291, 0, 0.185], ["O", "8j", 0.1717, 0.3108, 0.2152], ["Cl", "4i", 0.0585, 0, 0.8206]], "relaxed_in": "r²SCAN", "starting_structure": "a calculated one from the Alexandria database"}, "values": {"refractive_index_at_long_wavelengths": 1.77, "electronic_permittivity": 3.12, "refractive_index_at_589_nm": 1.81, "birefringence_at_long_wavelengths": 0.007, "birefringence_at_589_nm": 0.008, "abbe_number": 27, "onset_of_direct_absorption_at_1_per_μm_eV": 4.31, "onset_above_band_gap_eV": 0.14, "onset_of_direct_absorption_at_10_per_μm_eV": 4.5, "direct_absorption_at_589_nm_per_μm": 0, "efficiency_of_an_ideal_solar_cell_0.5_μm_thick_by_direct_absorption_percent": 0.0}, "ground_state": {"method": "r²SCAN", "program": "dft", "energy_above_hull_meV_per_atom": 11, "magnetic_order": "none"}, "notes_on_the_results": {"notes": ["Every transition is moved up by 0.90 eV, which makes the least direct gap 4.17 eV, as in HSE06. That is also its band gap, to within 0.02 eV.", "The transition across r²SCAN's least direct gap, at the zone-boundary point k = (0, 0, 0.5), is forbidden or nearly so: its Kane energy 2|p|²/m is under 0.01 eV. The first transition at that point whose mean Kane energy is 1 eV or more lies 2.02 eV higher.", "Some polarisation reaches 1 per μm at 4.28 eV, and at 4.41 eV all of them do, a spread of 0.13 eV. The first polarisation lies at 32° from a and the last at 38° from a, 70° apart.", "Up to 11 eV, the mean ε₂, smoothed by 0.1 eV, has 5 peaks, of which the lowest in energy and the most prominent are 0.82 at 4.6 eV, 6.6 at 6.2 eV, 4.3 at 8.2 eV and 5.5 at 10.6 eV."]}, "run_times": {"this_property": ["HSE06 single point with band energies (14 atoms, 18 k-points, bands at 4 k-points): 12 s on 16 vCPUs (Intel Xeon).", "r²SCAN single point with independent-particle optics (14 atoms, 60 k-points, 132 bands, k·p interpolation between the k-points): 58 s on 4 vCPUs (Intel Xeon).", "r²SCAN single point with independent-particle optics (14 atoms, 60 k-points, 1 k-point for the optics, 47 empty bands): 26 s on 4 vCPUs (Intel Xeon).", "Together these used 8.8 vCPU-minutes."]}}